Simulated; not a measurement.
{"formula": "LaAl3O6", "space_group": "C2/c", "property": "large polarons", "method": {"name": "r²SCAN, by Fröhlich's model and Feynman's solution of it, from the band masses, the Born charges and the vibrations at Γ", "program": "dft", "known_error": "In our tests on six simple semiconductors and halides, the electrons' coupling lay within 20% of the value that follows from measurements in five (listed by Devreese, arXiv:cond-mat/0004497) and was half of it in CuCl (whose measured phonon we took from memory), and holes, edges of d or f bands and compounds of Pb, Bi or Po weren't tested."}, "notes": ["Masses are in electron masses, at the polar phonons' energy from each band edge, and α is the Fröhlich coupling. The model leaves out short-range forces, which can trap a carrier whatever its α.", "Here k is in the reciprocal vectors of the cell that is given.", "The remaining notes are on the crystal's structure and ground state.", "The gap in r²SCAN is typically 20 to 30% too narrow, by our tests."], "caution": "Some of these results are doubtful; see the notes after them.", "structure": {"cell": {"a": 10.785, "b": 8.888, "c": 6.23, "beta": 119.04}, "sites": [["La", "4e", 0, 0.1851, 0.25], ["Al", "4e", 0, 0.8084, 0.25], ["Al", "8f", 0.2042, 0.4411, 0.1754], ["O", "8f", 0.103, 0.2841, 0.0214], ["O", "8f", 0.1097, 0.0804, 0.6807], ["O", "8f", 0.1725, 0.4291, 0.4356]], "relaxed_in": "r²SCAN", "starting_structure": "a calculated one from the Alexandria database"}, "values": {"electron_frohlich_coupling": 2.65, "electron_polaron_binding_meV": 152, "electron_polaron_mass_m_e": 0.83, "hole_frohlich_coupling": 6.36, "hole_polaron_binding_meV": null, "hole_polaron_mass_m_e": null, "mean_longitudinal_polar_phonon_meV": 55}, "ground_state": {"method": "r²SCAN", "program": "dft", "energy_above_hull_meV_per_atom": 103, "magnetic_order": "none"}, "notes_on_the_results": {"notes": ["ε∞ is 3.10 and ε₀ is 10.7, and 1/ε∞ − 1/ε₀, as a mean over directions, is 0.227. The longitudinal polar modes that screen most lie between 15 and 122 meV. One mean stands for them only roughly.", "Electrons, at Γ: the conductivity mass is 0.48, and α uses ⟨√m⟩² = 0.48. Summed over the polar modes, α is 2.65, and with a mean phonon of 55 meV the length √(ħ/2mω) is 12.0 Å. The polaron is bound by 152 meV, and its mass is 0.83.", "Holes, at the zone-boundary point k = (1, 0, 0): the conductivity mass is 2.6, and α uses ⟨√m⟩² = 2.8. Summed over the polar modes, α is 6.36, and with a mean phonon of 56 meV the length √(ħ/2mω) is 4.9 Å. The polaron is bound by 401 meV, and its mass is 45. With the band's anisotropy, the coupling is taken to add to the polaron's mass as α = 7.24 would in a round band. By direction and band, the masses run from about 1.6 to 7.2 or more, so one mass stands for them only roughly. The polaron's binding and mass count as no value, since so strongly coupled a carrier may well trap itself and hop, which a large polaron's model doesn't describe.", "The lowest vibration at Γ, at 18 cm⁻¹, is too near zero to tell whether the crystal would distort."]}, "run_times": {"this_property": ["r²SCAN DFPT Γ-point phonons, permittivity and Born charges with their ground state (20 atoms, 36 k-points, further k-points of its own for the field's response): 4.2 min on 4 vCPUs (AMD EPYC 7R43).", "r²SCAN single point with band energies, 2 runs (20 atoms, 36 k-points, bands at 105 k-points): 10 s each on 16 vCPUs (AMD EPYC).", "Together these used 22 vCPU-minutes."]}}